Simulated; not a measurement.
{"formula": "LaCuOTe", "space_group": "P4/nmm", "property": "relaxed structure and ground state", "method": {"name": "r²SCAN+D3", "program": "dft", "in_general": "The crystal is relaxed with density functional theory in a plane-wave PAW code, using r²SCAN+D3, with spin. That is r²SCAN, a meta-GGA functional, with the D3(BJ) correction for dispersion forces. DFT starts from a learned potential's guess (PET-MAD or PET-OMat) where that lies near the starting structure, and from the starting structure too where the guess goes far. A few collinear magnetic orders are tried wherever a moment survives, and the relaxation keeps the starting symmetry unless such an order lowers it. All this is at 0 K, for perfectly ordered crystals, without zero-point energy, spin–orbit coupling or a Hubbard U. D3 adds an attraction between pairs of atoms, whose strength goes by their elements and their numbers of neighbours. It is used with Becke–Johnson damping and without its three-body term. D4 has one, but its pair terms differ too, since they depend on charges and have other fitted numbers. In the binding between layers, chains or molecules, that difference outweighed the triples in about half of 38 crystals that we compared. For some elements the pairs' strength can change abruptly with the number of neighbours, which put steps of up to 75 meV per atom in the energies of their measured crystals as we scaled the cells. Such steps turned up with Cr, Mn, Fe, Co, Ni, Ge, Mo, Tc, Ru, Pd, In, Sn, W, Re, Tl and Pb, though seldom with some of them.", "caveats": ["Spin–orbit coupling, which is left out, may narrow this gap. In our tests on 257 tellurides, pooled over methods from PBE and r²SCAN to hybrids and G₀W₀, it took 0.2 eV off the gap in the median, and up to 0.6."]}, "structure": {"origin_choice": 2, "cell": {"a": 4.159, "c": 9.273}, "sites": [["La", "2c", 0.25, 0.25, 0.3722], ["Cu", "2a", 0.75, 0.25, 0], ["O", "2b", 0.75, 0.25, 0.5], ["Te", "2c", 0.25, 0.25, 0.8258]], "relaxed_in": "r²SCAN+D3", "starting_structure": "a calculated one from the Materials Project", "before_relaxation": {"space_group": "P4/nmm", "origin_choice": 2, "cell": {"a": 4.183, "c": 9.385}, "sites": [["La", "2c", 0.25, 0.25, 0.3737], ["Cu", "2a", 0.75, 0.25, 0], ["O", "2b", 0.75, 0.25, 0.5], ["Te", "2c", 0.25, 0.25, 0.8244]]}}, "values": {"volume_Å3_per_atom": 20.05, "density_g_per_cm3": 7.17, "formation_energy_eV_per_atom": -2.096, "band_gap_eV": 1.45, "least_direct_gap_eV": 1.45, "magnetic_order": "none"}, "notes_on_the_results": {"notes": ["Relaxed LaCuOTe: space group P4/nmm, 8 atoms in the primitive cell, 20.05 Å³ per atom, 7.17 g/cm³", "Neighbours: La has 4 O at 2.39 Å and 4 Te at 3.47 Å [LaO₄Te₄ square antiprism; 1 more Te at 4.21 Å]. Cu has 4 Te at 2.63 Å and 4 Cu at 2.94 Å [CuTe₄ tetrahedron, angles 104 to 112°]. O has 4 La at 2.39 Å. Te has 4 Cu at 2.63 Å and 4 La at 3.47 Å. The shortest La–La distance is 3.78 Å.", "Formation energy: −2.096 eV per atom, from double hcp La (space group P6_3/mmc), fcc Cu (space group Fm-3m), O₂ molecules and trigonal Te (space group P3_121).", "Magnetism: no moments survive from a start with parallel spins.", "Band gap (r²SCAN+D3): 1.45 eV, direct, at Γ. Spin–orbit coupling, which is left out, may narrow this gap. In our tests on 257 tellurides, pooled over methods from PBE and r²SCAN to hybrids and G₀W₀, it took 0.2 eV off the gap in the median, and up to 0.6."]}, "run_times": {"this_calculation": ["r²SCAN+D3 single point, 2 runs (8 atoms): 7 s (256 k-points) and 8 s (64 k-points, spin-polarised) on 4 vCPUs (AMD EPYC).", "r²SCAN+D3 relaxation (8 atoms, 64 k-points, 5 steps): 8 s on 4 vCPUs (AMD EPYC).", "r²SCAN+D3 single point with band energies, 2 runs (8 atoms, 64 k-points): 4 s (bands at 3 k-points) and 8 s (bands at 58 k-points) on 4 vCPUs (AMD EPYC).", "s-dftd3, D3 dispersion energies at several volumes (8 atoms): 1 s on 4 vCPUs (Intel Xeon).", "Together these used 2.4 vCPU-minutes."]}}